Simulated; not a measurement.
{"material": "amorphous SiO₂/largely crystalline HfO₂ with an oxide layer of 50% La and 50% Lu", "family": "dipole layers between amorphous silica and largely crystalline hafnia", "design": {"dopant": "La", "codopant": "Lu", "share": 50}, "added_cations_1e14_per_cm2": {"La": 3.63, "Lu": 3.63}, "method": "Learned potentials made this structure. NEP89 quenched the two films, and PET-MAD relaxed them, and then, with every mass set to 25 u, melted the middle of the stack at 5000 K, held it at 3200 K for 4.5 ps, cooled it to 1400 K in 9 ps and then to 100 K, and relaxed it. r²SCAN at 500 eV (PAW, Γ point, dipole correction) then relaxed it for up to 12 steps, towards 0.12 eV/Å. Atoms tagged 0 stayed where the potentials put them, and those tagged 2 moved as one body. The undoped stacks' and crystalline oxides' values were calculated beforehand in the DFT code, with the same PAW files. A threshold shift is the vacuum step of a blank, which is the same stack with a layer of HfO₂, less this stack's.", "check_against_measurements": "This method missed its check: for six elements, differences between mean shifts were 0.32 V off, where 0.25 was allowed and predicting no change gives 0.44. That supports a large change's direction, and not its size. The other quantities are unchecked. No measured shift was compared for Lu.", "limits": "There is no silicon channel, gate metal or fixed charge, and the layer was put at the interface by hand. The potentials have no explicit long-range electrostatics. PET-MAD's energies favour large dipoles more than r²SCAN's do, so it probably exaggerates differences between layers. The slab's free faces can set its gap. The melt's height is fixed by an assumed volume for each oxide, which the added thickness mostly repeats.", "note": "This is one small glass. Its step scatters from glass to glass by 0.6 to 1.2 V, depending on the layer, so only the mean of many is a prediction. A state's shares are as the DFT code divides it among the atoms, and another division would give other shares.", "zero_of_the_shifts": "The blank only adds HfO₂ to HfO₂, which should shift nothing, yet its vacuum step lies 0.26 ± 0.05 V from that of the stack with no layer, for an unknown cause. So the zero of these shifts is unsure by about that much, and those from the blank were mostly more negative than the measured ones.", "threshold_shift_of_all_cells_V": {"mean": -0.413, "standard_error": 0.068, "cells": 128, "mean_from_the_stack_with_no_layer": -0.148}, "r2SCAN": {"vacuum_step_hafnia_less_silica_eV": -0.671, "slab_gap_eV": 4.313, "highest_filled_state_shares": {"O": 0.82, "Si": 0.0, "Hf": 0.01, "La": 0.17, "Lu": 0.0}, "lowest_empty_state_shares": {"O": 0.65, "Si": 0.16, "Hf": 0.09, "La": 0.05, "Lu": 0.05}, "threshold_shift_V": -0.28, "largest_force_left_eV_per_angstrom": 0.282, "dopants": {"La": {"effective_coordination_number": 5.33, "oxygen_bond_angstrom": 2.422, "share_of_its_oxygens_on_Si": 0.5, "share_of_its_oxygens_on_Hf": 0.59}, "Lu": {"effective_coordination_number": 5.42, "oxygen_bond_angstrom": 2.239, "share_of_its_oxygens_on_Si": 0.57, "share_of_its_oxygens_on_Hf": 0.52}}, "Si_O_Si_bridges": 40, "oxygens_on_one_Si": 16, "O_O_bonds": 0}, "structure_from_the_learned_potentials": {"cell_angstrom": [10.5, 10.5, 29.0], "elements": "O O O O Si O O Si O O O Si O O Si O O Si O O O O O O O O O O Si O Si O Si O O Si O Si O O O O Si O Si O O Si O O Si Si Si O O Si O O O O O Si Si O Si Si O Si Si Si O O O O O O O O O O Hf Hf Hf Hf Hf O Hf O O Hf Hf O O O O O O O O Hf O O O Hf Hf O Hf O O Hf Hf O Hf O O Hf O O O O O O Hf O O Hf Hf Hf O O Hf Hf Hf O Hf O O O O O O O O O O O La La La O O O Lu O O Lu O O O Lu La Lu O O", "tags": "01000010101100001000110010110110011101110110101010101000111111100011011021212121222121112212122222112212122111122221211112211211211122221111122111111111111111111111", "positions_angstrom": [[1.927, 1.31, 7.484], [6.889, 1.072, 11.335], [3.949, 4.829, 5.713], [0.362, 1.265, 5.364], [1.901, 1.433, 5.852], [4.692, 8.739, 5.229], [7.687, 4.945, 12.342], [2.369, 4.428, 5.843], [1.194, 9.554, 11.818], [0.579, 6.617, 7.287], [1.391, 7.574, 10.253], [6.185, 4.961, 11.674], [9.398, 4.539, 7.064], [5.057, 4.369, 7.914], [8.849, 8.543, 5.909], [2.846, 0.21, 5.337], [2.698, 8.924, 16.395], [0.757, 1.27, 8.601], [10.086, 7.746, 5.188], [2.122, 8.178, 5.708], [3.729, 9.406, 14.053], [9.872, 6.381, 11.53], [7.41, 8.107, 5.276], [7.438, 3.297, 8.29], [5.64, 1.869, 9.024], [5.612, 6.641, 6.523], [4.723, 7.828, 9.239], [5.179, 8.583, 11.803], [5.364, 5.053, 6.483], [9.723, 3.688, 11.52], [0.397, 6.027, 16.815], [6.166, 9.104, 7.347], [8.04, 3.655, 6.812], [0.855, 5.395, 18.268], [0.013, 5.312, 9.346], [8.348, 8.91, 8.963], [9.86, 1.13, 7.796], [2.857, 10.08, 15.237], [7.933, 7.887, 14.316], [0.749, 2.556, 9.609], [2.357, 2.89, 5.29], [7.749, 10.458, 9.01], [9.323, 5.08, 12.335], [6.804, 4.389, 6.002], [0.758, 3.335, 11.038], [1.598, 4.3, 7.299], [2.52, 6.709, 13.138], [5.981, 8.136, 6.04], [6.05, 3.888, 10.484], [1.528, 5.65, 5.089], [5.227, 4.949, 14.563], [9.491, 1.085, 6.209], [5.971, 3.432, 8.923], [8.904, 10.156, 5.757], [3.611, 9.394, 7.535], [0.962, 7.053, 5.77], [5.383, 6.565, 14.946], [9.643, 8.854, 9.939], [7.244, 8.069, 9.831], [1.098, 10.376, 9.375], [5.246, 4.556, 12.929], [6.509, 0.712, 9.831], [5.766, 7.823, 10.497], [8.875, 8.168, 7.483], [4.966, 9.235, 8.426], [0.256, 5.11, 7.802], [5.814, 6.318, 11.022], [0.662, 6.15, 10.578], [3.306, 9.262, 5.936], [0.665, 9.158, 10.371], [5.268, 10.154, 9.684], [8.444, 2.309, 5.989], [2.557, 6.483, 23.849], [0.914, 0.13, 18.105], [2.553, 1.234, 23.852], [6.032, 7.774, 20.044], [6.055, 8.923, 23.908], [2.59, 0.047, 20.248], [4.302, 1.273, 21.898], [1.411, 10.484, 14.676], [9.556, 5.112, 22.378], [4.305, 2.527, 23.482], [0.806, 7.775, 23.48], [0.715, 1.604, 13.83], [7.804, 7.776, 23.479], [7.706, 5.469, 18.16], [0.726, 6.556, 19.892], [9.456, 0.108, 20.001], [7.804, 1.276, 21.897], [0.806, 2.525, 23.481], [0.74, 1.51, 19.623], [2.556, 8.924, 23.912], [9.555, 7.773, 19.988], [0.807, 3.997, 22.092], [0.801, 1.275, 21.896], [2.556, 3.675, 23.909], [9.554, 6.48, 23.85], [7.802, 6.526, 21.895], [4.556, 5.435, 17.944], [2.595, 9.568, 18.389], [6.054, 6.482, 23.85], [9.556, 3.671, 23.903], [1.37, 8.134, 18.931], [2.558, 10.362, 22.383], [6.146, 4.054, 18.431], [6.055, 1.234, 23.852], [6.055, 5.112, 22.379], [9.523, 2.608, 20.02], [9.513, 5.274, 20.177], [7.809, 6.786, 19.735], [4.316, 1.51, 19.835], [7.805, 9.249, 22.092], [6.055, 10.362, 22.382], [9.556, 8.92, 23.903], [6.056, 3.674, 23.907], [7.785, 1.437, 19.695], [4.303, 6.524, 21.893], [9.972, 5.106, 13.786], [5.622, 9.321, 16.465], [4.091, 8.004, 18.426], [6.031, 5.246, 20.184], [4.305, 3.997, 22.092], [4.305, 7.774, 23.48], [4.376, 0.17, 18.326], [1.523, 4.842, 11.193], [7.806, 2.527, 23.48], [6.019, 9.223, 18.568], [5.564, 0.889, 16.524], [4.305, 9.247, 22.093], [2.599, 5.707, 20.28], [9.52, 4.005, 18.469], [4.413, 6.475, 19.75], [9.557, 10.362, 22.38], [0.809, 9.248, 22.093], [2.556, 5.112, 22.38], [7.805, 3.998, 22.091], [6.116, 0.044, 20.266], [7.839, 2.924, 18.134], [2.666, 2.496, 19.393], [7.1, 0.455, 17.966], [10.094, 7.411, 16.873], [9.556, 1.23, 23.853], [0.804, 6.523, 21.895], [1.396, 3.017, 14.969], [4.969, 2.658, 17.49], [6.333, 0.941, 14.722], [2.608, 3.201, 16.962], [8.034, 6.227, 15.647], [6.213, 9.081, 13.989], [9.312, 1.588, 13.815], [1.467, 2.444, 12.161], [7.745, 8.242, 18.216], [3.776, 6.937, 16.368], [3.752, 4.58, 15.113], [1.773, 6.006, 15.954], [2.978, 8.454, 12.323], [6.542, 4.211, 15.152], [6.007, 2.65, 19.93], [3.554, 0.915, 15.888], [1.738, 5.025, 13.96], [7.373, 2.334, 13.259], [9.795, 9.072, 18.351], [9.824, 4.843, 16.484], [0.498, 2.734, 17.994]]}, "structure_after_r2SCAN": {"cell_angstrom": [10.5, 10.5, 29.0], "elements": "O O O O Si O O Si O O O Si O O Si O O Si O O O O O O O O O O Si O Si O Si O O Si O Si O O O O Si O Si O O Si O O Si Si Si O O Si O O O O O Si Si O Si Si O Si Si Si O O O O O O O O O O Hf Hf Hf Hf Hf O Hf O O Hf Hf O O O O O O O O Hf O O O Hf Hf O Hf O O Hf Hf O Hf O O Hf O O O O O O Hf O O Hf Hf Hf O O Hf Hf Hf O Hf O O O O O O O O O O O La La La O O O Lu O O Lu O O O Lu La Lu O O", "tags": "01000010101100001000110010110110011101110110101010101000111111100011011021212121222121112212122222112212122111122221211112211211211122221111122111111111111111111111", "positions_angstrom": [[1.927, 1.31, 7.484], [6.865, 1.081, 11.233], [3.949, 4.829, 5.713], [0.362, 1.265, 5.364], [1.901, 1.433, 5.852], [4.692, 8.739, 5.229], [7.586, 4.507, 12.298], [2.369, 4.428, 5.843], [1.172, 9.619, 11.906], [0.579, 6.617, 7.287], [1.27, 7.526, 10.522], [6.145, 4.671, 11.535], [9.398, 4.539, 7.064], [5.057, 4.369, 7.914], [8.849, 8.543, 5.909], [2.846, 0.21, 5.337], [2.517, 8.186, 16.19], [0.757, 1.27, 8.601], [10.086, 7.746, 5.188], [2.122, 8.178, 5.708], [3.615, 8.993, 13.911], [9.663, 6.188, 11.596], [7.41, 8.107, 5.276], [7.438, 3.297, 8.29], [5.673, 1.714, 8.765], [5.612, 6.641, 6.523], [4.755, 7.737, 9.109], [4.99, 8.022, 11.712], [5.364, 5.053, 6.483], [9.668, 3.537, 11.303], [0.114, 5.004, 16.632], [6.166, 9.104, 7.347], [8.04, 3.655, 6.812], [0.549, 4.383, 18.095], [-0.063, 5.36, 9.325], [8.338, 8.871, 8.964], [9.86, 1.13, 7.796], [2.67, 9.448, 15.153], [7.833, 7.158, 14.223], [0.831, 2.588, 9.529], [2.357, 2.89, 5.29], [7.76, 10.409, 8.976], [9.204, 4.772, 12.307], [6.804, 4.389, 6.002], [0.735, 3.279, 10.984], [1.598, 4.3, 7.299], [2.613, 6.269, 13.675], [5.981, 8.136, 6.04], [5.828, 3.594, 10.398], [1.528, 5.65, 5.089], [5.129, 4.417, 14.356], [9.491, 1.085, 6.209], [5.924, 3.303, 8.824], [8.904, 10.156, 5.757], [3.611, 9.394, 7.535], [0.962, 7.053, 5.77], [5.309, 5.946, 14.948], [9.627, 8.814, 9.973], [7.228, 8.035, 9.814], [1.052, 10.39, 9.443], [5.058, 4.458, 12.705], [6.498, 0.66, 9.754], [5.765, 7.53, 10.364], [8.875, 8.168, 7.483], [4.966, 9.235, 8.426], [0.256, 5.11, 7.802], [6.116, 6.009, 10.7], [0.462, 6.088, 10.652], [3.306, 9.262, 5.936], [0.615, 9.185, 10.461], [5.256, 10.087, 9.733], [8.444, 2.309, 5.989], [2.325, 5.435, 23.687], [0.683, -0.872, 17.976], [2.321, 0.186, 23.69], [5.789, 6.768, 19.829], [5.823, 7.875, 23.746], [2.382, -0.977, 20.086], [4.07, 0.225, 21.736], [1.212, 9.851, 14.64], [9.324, 4.064, 22.216], [4.073, 1.478, 23.32], [0.574, 6.727, 23.318], [0.81, 0.874, 13.441], [7.572, 6.728, 23.317], [7.468, 4.47, 18.064], [0.492, 5.535, 19.732], [9.224, -0.924, 19.889], [7.572, 0.228, 21.735], [0.573, 1.477, 23.318], [0.545, 0.528, 19.457], [2.324, 7.876, 23.749], [9.318, 6.754, 19.825], [0.575, 2.949, 21.93], [0.569, 0.226, 21.734], [2.324, 2.626, 23.747], [9.322, 5.432, 23.688], [7.57, 5.477, 21.733], [4.33, 4.392, 17.823], [2.379, 8.572, 18.252], [5.821, 5.434, 23.688], [9.323, 2.623, 23.741], [1.158, 7.115, 18.77], [2.326, 9.314, 22.221], [5.922, 3.074, 18.383], [5.823, 0.185, 23.69], [5.823, 4.064, 22.217], [9.307, 1.591, 19.846], [9.288, 4.246, 20.026], [7.57, 5.783, 19.608], [4.108, 0.512, 19.681], [7.573, 8.2, 21.93], [5.823, 9.314, 22.22], [9.324, 7.872, 23.741], [5.824, 2.626, 23.744], [7.569, 0.428, 19.569], [4.071, 5.475, 21.731], [9.967, 4.619, 13.684], [5.462, 8.505, 16.26], [3.858, 7.013, 18.172], [5.781, 4.264, 20.07], [4.073, 2.948, 21.93], [4.073, 6.726, 23.318], [4.172, -0.824, 18.175], [1.425, 4.83, 11.206], [7.574, 1.478, 23.318], [5.786, 8.234, 18.386], [5.434, 0.039, 16.446], [4.073, 8.198, 21.931], [2.359, 4.69, 20.1], [9.279, 2.982, 18.298], [4.152, 5.477, 19.531], [9.325, 9.314, 22.218], [0.577, 8.2, 21.931], [2.324, 4.063, 22.218], [7.573, 2.95, 21.929], [5.882, -0.993, 20.107], [7.586, 1.919, 17.984], [2.437, 1.494, 19.299], [6.928, -0.548, 17.858], [9.915, 6.447, 16.717], [9.323, 0.182, 23.69], [0.572, 5.475, 21.733], [1.426, 2.247, 14.733], [4.742, 1.692, 17.49], [6.326, 0.236, 14.694], [2.434, 2.425, 16.832], [7.768, 5.626, 15.753], [6.144, 8.382, 13.937], [9.436, 1.025, 13.402], [1.476, 2.449, 12.125], [7.514, 7.207, 17.98], [3.397, 6.16, 15.943], [3.685, 3.958, 14.9], [1.532, 4.954, 15.864], [2.856, 7.851, 12.38], [6.421, 3.572, 14.818], [5.813, 1.639, 19.868], [3.408, 0.212, 15.856], [1.698, 4.254, 13.771], [7.399, 1.823, 13.358], [9.575, 8.1, 18.233], [9.472, 3.894, 16.302], [0.304, 1.761, 17.829]]}, "run_times": ["melt and quench of 2 cells with the learned potential PET-MAD, 64 runs (164 atoms): 2,017 to 5,329 s each on 4 vCPUs (AMD EPYC, Intel Xeon).", "r²SCAN relaxation, 128 runs (164 atoms): 129 to 757 s each on 16 vCPUs (AMD EPYC, Intel Xeon).", "HSE06 single point, 4 runs (164 atoms): 446 to 732 s each on 16 vCPUs (AMD EPYC, Intel Xeon)."]}